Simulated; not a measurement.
{"formula": "Ca2ScMoO6", "space_group": "P2_1/c", "property": "surface energy and band edges", "of": {"face": "(0 0 1)", "terminations": ["2 O, with ScMo at 0.38 Å beneath it as cut", "Ca2O2, with 2 O at 1.59 Å beneath it as cut"]}, "method": {"name": "r²SCAN+U (U = 2.7 eV on Mo) on a slab, with HSE06 for the band edges that are marked so", "program": "dft", "known_error": "Magnets with a gap are untested, and on ten faces of other crystals ionisation energies were on average 0.8 eV too low in r²SCAN and 0.4 eV off in HSE06, and up to 1.7 and 1.1 too low. No slab in those tests had a U."}, "notes": ["The slab was started in the crystal's magnetic order, and no other was tried at the face.", "The moments are sizes, for each element's outermost atoms, however deep those lie. Each is within a sphere whose radius is about 0.4 of its atom's shortest bond, so a change in that bond at the face changes the value by that alone.", "The cut breaks 19.6 Ca–O (2.36 to 2.74 Å), 3.3 Mo–O (2.00 Å) and 3.3 Sc–O (2.08 Å) bonds per nm², for the two new faces together.", "The slab's two sides differ, so its energy and stress are their means, and any pair of numbers is in the order of the terminations.", "The slab is bare and stoichiometric. A learned potential (PET-OMat) chose its cut and starting positions, from which r²SCAN+U relaxed it, with its middle held. A reconstruction may have been missed.", "The remaining notes are on the crystal's structure and ground state.", "The gap in r²SCAN+U may be too narrow, but a U on Mo or W can also open a gap in a crystal that is really a metal.", "r²SCAN+U can choose the wrong magnetic order, or give one to a crystal that really has none.", "A U can give moments to a compound with one d electron that really has none, as it does the metal SrVO₃, and VO₂, whose ions really pair."], "caution": "Some of these results are doubtful; see the notes after them.", "values": {"mean_surface_energy_J_per_m2": 1.24, "ionisation_energy_eV": [4.47, 3.07], "electron_affinity_eV": [3.71, 2.3], "ionisation_energy_hse06_eV": [4.58, 3.13], "electron_affinity_hse06_eV": [3.42, 1.97], "mean_tensile_surface_stress_averaged_over_directions_N_per_m": -0.2, "outer_atoms_move_out_from_slab_middle_A": [{"O": {"least": -0.25, "greatest": 0.13}}, {"O": -0.07, "Ca": -0.28}], "moment_within_spheres_of_topmost_atoms_μB": [{"Mo": 0.46}, {"Mo": 0.51}], "their_moment_within_spheres_in_the_crystal_μB": [{"Mo": 0.53}, {"Mo": 0.53}]}, "structure": {"cell": {"a": 5.444, "b": 5.632, "c": 9.607, "beta": 125.09}, "sites": [["Ca", "4e", 0.2431, 0.0535, 0.7518], ["Sc", "2a", 0, 0, 0], ["Mo", "2d", 0.5, 0, 0.5], ["O", "4e", 0.1685, 0.1877, 0.455], ["O", "4e", 0.2554, 0.7047, 0.4485], ["O", "4e", 0.3497, 0.0333, 0.2554]], "relaxed_in": "r²SCAN+U (U = 2.7 eV on Mo)", "starting_structure": "a calculated one from the Alexandria database", "slab": {"atoms": 60, "thickness_A": 23.6, "surface_cell": {"a": 5.44, "b": 5.63, "gamma": 90.0}}}, "ground_state": {"method": "r²SCAN+U", "program": "dft", "energy_above_hull_meV_per_atom": 0, "magnetic_order": "ferromagnetic", "kind_of_order_is_decided_in_this_method": false}, "notes_on_the_results": {"notes": ["In HSE06 the crystal and the slab may have their open shells in different states, so its band edges are less sure.", "In the slab's middle, the orbitals that have a U started from the crystal's own filling. Near its faces they went on from a thinner slab's, which had started from that too. The free atoms were slightly shaken. Some or all of the outer Mo ions ended in another filling than the crystal's. The outer ions' other fillings weren't searched, and one may lie lower.", "The remaining notes are on the crystal's structure and ground state.", "The magnetic order is undecided, since the lowest states are too close to rank with confidence.", "The gap depends on the order: in r²SCAN+U and on the same k-points, another state, with opposed spins and no net moment, has a gap that is 0.37 eV wider."]}, "run_times": {"this_property": ["The learned potential PET-OMat, first guess at the structure, which DFT may not use (20 atoms): 10 s on 4 vCPUs (Intel Xeon).", "The learned potential PET-OMat, screening and relaxations of candidate slabs, 4 runs (at most 96 atoms): from 2.1 min (1 face) to 6.3 min (14 faces) on 16 vCPUs, summing to 13 min.", "r²SCAN+U relaxation in a fixed cell, 10 runs (spin-polarised): from 2.1 min (20 atoms, 140 k-points, 6 steps) to 8.2 min (60 atoms, 20 k-points, cell with vacuum, 9 steps) on 16 vCPUs (Intel Xeon), summing to 50 min.", "r²SCAN+U single point, 14 runs (spin-polarised): from 25 s (20 atoms, 150 k-points) to 6.6 min (60 atoms, 30 k-points, cell with vacuum) on 16 vCPUs (Intel Xeon), summing to 30 min.", "r²SCAN+U single point with band energies, 4 runs (spin-polarised): from 20 s (20 atoms, 72 k-points, bands at 1 k-point) to 7.0 min (60 atoms, 30 k-points, bands at 38 k-points, cell with vacuum) on 16 vCPUs, summing to 14 min.", "r²SCAN+U single point with band energies (20 atoms, 36 k-points, bands at 1 k-point, spin-polarised): 48 s on 4 vCPUs (Intel Xeon).", "HSE06 single point with band energies, 2 runs (20 atoms, 36 k-points, bands at 2 k-points, spin-polarised): 64 to 96 s each on 16 vCPUs.", "PBEsol+U single point, 2 runs (20 atoms, 12 k-points, spin-polarised): 11 s each on 4 vCPUs (AMD EPYC).", "PBEsol+U search for the lowest filling of the orbitals (20 atoms, 12 k-points, spin-polarised, light settings): 2.4 min on 4 vCPUs (AMD EPYC).", "HSE06 single point, 3 runs (40 atoms, 9 k-points, spin-polarised, cell with vacuum): 36 to 75 min each on 16 vCPUs (Intel Xeon), summing to 2.7 h.", "Together these used 72 vCPU-hours.", "These runs were for 4 cuts of its faces together."]}}